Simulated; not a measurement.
{"formula": "Ni5O6", "space_group": "C2/m", "property": "surface energy and band edges", "of": {"face": "(1 3 1)", "termination": "O, with Ni5O4 at 0.20 Å beneath it as cut"}, "method": {"name": "r²SCAN on a slab, with HSE06 for the band edges that are marked so", "program": "dft", "known_error": "Magnets with a gap are untested, and on ten faces of other crystals ionisation energies were on average 0.8 eV too low in r²SCAN and 0.4 eV off in HSE06, and up to 1.7 and 1.1 too low."}, "notes": ["The slab was started in the crystal's magnetic order, and no other was tried at the face.", "The band edges given are the crystal's own.", "The surface stress is rough: in our test on one face of a metal, it went from 0.8 to 1.9 N/m with the mesh and the thickness.", "The moments are sizes, for each element's outermost atoms, however deep those lie. Each is within a sphere whose radius is about 0.4 of its atom's shortest bond, so a change in that bond at the face changes the value by that alone.", "The cut breaks 19.6 Ni–O (1.87 to 2.14 Å) bonds per nm², for the two new faces together.", "The slab's atoms weren't shaken in DFT, so any distortion that orders the orbitals at the face may have been missed. In our tests with a U on six faces whose ions have a choice of orbitals, shaking lowered two surface energies, by 12 and 23%.", "The slab is bare and stoichiometric. A learned potential (PET-OMat) chose its cut and starting positions, from which r²SCAN relaxed it, with its middle held. A reconstruction may have been missed.", "The remaining notes are on the crystal's structure and ground state.", "r²SCAN can choose the wrong magnetic order, or give one to a crystal that really has none."], "caution": "Some of these results are doubtful; see the notes after them.", "structure": {"cell": {"a": 5.099, "b": 8.631, "c": 5.066, "beta": 110.8}, "sites": [["Ni", "2a", 0, 0, 0], ["Ni", "4g", 0, 0.3393, 0], ["Ni", "4h", 0, 0.1695, 0.5], ["O", "4i", 0.2557, 0, 0.7836], ["O", "8j", 0.22, 0.1846, 0.2348]], "relaxed_in": "r²SCAN", "starting_structure": "a calculated one from the Materials Project", "slab": {"atoms": 99, "thickness_A": 18.3, "surface_cell": {"a": 6.45, "b": 8.37, "gamma": 71.4}}}, "values": {"surface_energy_J_per_m2": 1.07, "ionisation_energy_eV": 5.04, "electron_affinity_eV": 4.92, "ionisation_energy_hse06_eV": 6.22, "electron_affinity_hse06_eV": 4.58, "work_function_eV": 4.91, "gap_at_face_eV": 0.0, "tensile_surface_stress_averaged_over_directions_N_per_m": 3.1, "outer_atoms_move_out_from_slab_middle_A": {"O": 0.04}, "moment_within_spheres_of_topmost_atoms_μB": {"Ni": {"least": 0.81, "greatest": 1.57}}, "their_moment_within_spheres_in_the_crystal_μB": {"Ni": {"least": 0.84, "greatest": 1.56}}}, "ground_state": {"method": "r²SCAN", "program": "dft", "energy_above_hull_meV_per_atom": 44, "magnetic_order": "ferrimagnetic"}, "notes_on_the_results": {"notes": ["The slab has next to no gap. That may be because its faces have states of their own, but also because its d or f electrons have filled other orbitals than in the crystal, so all its values are doubtful.", "HSE06 was run on a mesh that is coarse for a slab with no gap, so its band edges are less sure.", "In r²SCAN+U (U = 2.4 eV on Ni) the crystal has a gap of 0.32 eV. Here it's relaxed and cut without the U, which our slabs keep only for closed shells, or for magnets with a clear gap. The slab's d or f electrons may still have settled in other orbitals than the crystal's, which isn't checked directly.", "The remaining notes are on the crystal's structure and ground state.", "Without a U, the gap in r²SCAN of a compound with moments on an open d shell can be several times too narrow."]}, "run_times": {"this_property": ["The learned potential PET-OMat, first guess at the structure, which DFT may not use (11 atoms): 8 s on 4 vCPUs (Intel Xeon).", "The learned potential PET-OMat, screening and relaxations of candidate slabs, 3 runs (at most 96 atoms): from 31 s (1 face) to 2.2 min (17 faces) on 16 vCPUs, summing to 3.8 min.", "r²SCAN relaxation in a fixed cell, 3 runs (spin-polarised, cell with vacuum): from 37 s (55 atoms, 12 k-points, 5 steps) to 2.5 min (66 atoms, 30 k-points, 5 steps) on 16 vCPUs (AMD EPYC), summing to 4.8 min.", "r²SCAN single point, 2 runs (spin-polarised): 45 s (11 atoms, 340 k-points) and 2.5 min (55 atoms, 20 k-points, cell with vacuum) on 4 vCPUs (Intel Xeon).", "r²SCAN single point, 3 runs (spin-polarised): from 9 s (11 atoms, 324 k-points) to 2.8 min (66 atoms, 63 k-points, cell with vacuum) on 16 vCPUs, summing to 4.1 min.", "r²SCAN relaxation in a fixed cell, 5 runs (spin-polarised, cell with vacuum): from 70 s (33 atoms, 25 k-points, 9 steps) to 4.7 min (99 atoms, 30 k-points, 5 steps) on 16 vCPUs (AMD EPYC), summing to 12 min.", "r²SCAN single point, 8 runs (spin-polarised): from 25 s (55 atoms, 6 k-points, cell with vacuum) to 7.2 min (99 atoms, 63 k-points, cell with vacuum) on 16 vCPUs (AMD EPYC), summing to 16 min.", "r²SCAN single point with band energies, 3 runs (spin-polarised, cell with vacuum): from 3.5 min (88 atoms, 20 k-points, bands at 22 k-points) to 8.9 min (99 atoms, 63 k-points, bands at 20 k-points) on 16 vCPUs (AMD EPYC), summing to 17 min.", "r²SCAN single point with band energies, 2 runs (11 atoms, bands at 1 k-point, spin-polarised): 9 s (4×4×4 k-mesh) and 19 s (192 k-points) on 4 vCPUs (AMD EPYC).", "HSE06 single point with band energies (11 atoms, 4×4×4 k-mesh, bands at 2 k-points, spin-polarised): 19 s on 16 vCPUs (AMD EPYC).", "HSE06 single point, 3 runs (spin-polarised, cell with vacuum): from 4.1 min (33 atoms, 16 k-points) to 14 min (66 atoms, 12 k-points) on 16 vCPUs (AMD EPYC), summing to 23 min.", "Together these used 22 vCPU-hours.", "These runs were for 3 cuts of its faces together."]}}